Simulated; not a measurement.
{"formula": "Ba2FeGe2O7", "space_group": "P-42_1m", "property": "electronic permittivity and Born charges", "method": {"name": "HSE06 perturbation theory, with the ions held, on the structure from r²SCAN+U (U = 2.5 eV on Fe), in its magnetic order", "program": "dft", "known_error": "In our tests of HSE06 on 15 magnetic insulators, beside four in which it gave no value or didn't finish, the electronic permittivity was typically 6% from the measured one, and no crystal's mean error was much over 10%, except in two compounds of Eu, whose values were 20 and 51% too high."}, "notes": ["The indices and the reflectance, at normal incidence, hold well below the gap and above the vibrations, and the polarisability is by Clausius and Mossotti's relation. A single permittivity is a mean over directions, and the single index and the reflectance follow from the mean electronic permittivity. The principal indices are listed lowest first, and the birefringence is their spread.", "Tensors have x along a and y in the plane of a and b, and a Born tensor is that of the atom at its site's listed position, with a row for each direction of the field. An element's sites are numbered in the structure's order.", "The structure's stability wasn't tested in HSE06.", "The remaining notes are on the crystal's structure and ground state.", "In our tests on oxides, the gap in r²SCAN with a U missed measured ones by 0.5 eV on average, and was about as often too wide as too narrow.", "r²SCAN+U can choose the wrong magnetic order, or give one to a crystal that really has none."], "caution": "The crystal's structure or ground state is in some doubt; see the notes after the results.", "structure": {"cell": {"a": 8.516, "c": 5.493}, "sites": [["Ba", "4e", 0.1662, 0.6662, 0.4921], ["Fe", "2a", 0, 0, 0], ["Ge", "4e", 0.3615, 0.8615, 0.0351], ["O", "2c", 0, 0.5, 0.8419], ["O", "4e", 0.3642, 0.8642, 0.7209], ["O", "8f", 0.0793, 0.1879, 0.8187]], "relaxed_in": "r²SCAN+U (U = 2.5 eV on Fe)", "starting_structure": "a calculated one from the Materials Project"}, "values": {"electronic_permittivity": 3.04, "refractive_index": 1.74, "principal_refractive_indices": [1.742, 1.744, 1.744], "birefringence": 0.002, "reflectance_below_the_gap": 0.073, "electronic_polarisability_Å3_per_formula_unit": 19.2, "electronic_permittivity_tensor": [[3.04, 0, 0], [0, 3.04, 0], [0, 0, 3.04]], "born_charges_e": [{"site": "Ba", "mean": 2.66, "tensor": [[2.57, 0.37, -0.11], [0.37, 2.57, -0.11], [-0.04, -0.04, 2.82]]}, {"site": "Fe", "mean": 2.2, "tensor": [[2.55, -0.02, 0], [0.02, 2.55, 0], [0, 0, 1.5]]}, {"site": "Ge", "mean": 3.01, "tensor": [[3.04, 0.08, 0.03], [0.08, 3.04, 0.03], [0.01, 0.01, 2.96]]}, {"site": "O1", "mean": -2.1, "tensor": [[-2.29, 0.84, 0], [0.84, -2.29, 0], [0, 0, -1.73]]}, {"site": "O2", "mean": -1.87, "tensor": [[-1.66, -0.14, -0.02], [-0.14, -1.66, -0.02], [0, 0, -2.27]]}, {"site": "O3", "mean": -1.93, "tensor": [[-1.75, -0.26, 0.12], [-0.32, -2.34, -0.03], [0.14, 0.11, -1.7]]}]}, "ground_state": {"method": "r²SCAN+U", "program": "dft", "energy_above_hull_meV_per_atom": 0, "magnetic_order": "antiferromagnetic"}, "notes_on_the_results": {"notes": ["The remaining notes are on the crystal's structure and ground state.", "The lowest calculated mixture of competing phases rests on the fitted energy of Fe, with which that metal's compounds are usually off by 0.1 eV for each of its atoms, and seldom by over 0.3. Alloys and other metal-rich compounds of Fe are left out in r²SCAN+U, and one of them might lower the mixture."]}, "run_times": {"this_property": ["HSE06 single point (24 atoms, 12 k-points, spin-polarised): 3.4 min on 16 vCPUs (AMD EPYC).", "HSE06 DFPT permittivity and Born charges with their ground state (24 atoms, 12 k-points, spin-polarised): 26 min on 32 vCPUs (AMD EPYC).", "Together these used 15 vCPU-hours."]}}